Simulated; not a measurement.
{"formula": "CaHCl", "space_group": "P4/nmm", "property": "large polarons", "method": {"name": "r²SCAN, by Fröhlich's model and Feynman's solution of it, from the band masses, the Born charges and the vibrations at Γ", "program": "dft", "known_error": "In our tests on six simple semiconductors and halides, the electrons' coupling lay within 20% of the value that follows from measurements in five (listed by Devreese, arXiv:cond-mat/0004497) and was half of it in CuCl (whose measured phonon we took from memory), and holes, edges of d or f bands and compounds of Pb, Bi or Po weren't tested."}, "notes": ["Masses are in electron masses, at the polar phonons' energy from each band edge, and α is the Fröhlich coupling. The model leaves out short-range forces, which can trap a carrier whatever its α.", "The remaining notes are on the crystal's structure and ground state.", "The gap in r²SCAN is typically 20 to 30% too narrow, by our tests."], "values": {"electron_frohlich_coupling": 2.57, "electron_polaron_binding_meV": 138, "electron_polaron_mass_m_e": 1.1, "hole_frohlich_coupling": 8.76, "hole_polaron_binding_meV": null, "hole_polaron_mass_m_e": null, "mean_longitudinal_polar_phonon_meV": 52}, "structure": {"origin_choice": 2, "cell": {"a": 3.806, "c": 6.914}, "sites": [["Ca", "2c", 0.25, 0.25, 0.1914], ["H", "2a", 0.75, 0.25, 0], ["Cl", "2c", 0.25, 0.25, 0.6532]], "relaxed_in": "r²SCAN", "starting_structure": "a calculated one from the Materials Project"}, "ground_state": {"method": "r²SCAN", "program": "dft", "energy_above_hull_meV_per_atom": 0, "magnetic_order": "none"}, "notes_on_the_results": {"notes": ["ε∞ is 3.55 and ε₀ is 9.77, and 1/ε∞ − 1/ε₀, as a mean over directions, is 0.179. The longitudinal polar modes that screen most lie between 28 and 137 meV. One mean stands for them only roughly.", "Electrons, at Z: the conductivity mass is 0.66, and α uses ⟨√m⟩² = 0.68. Summed over the polar modes, α is 2.57, and with a mean phonon of 52 meV the length √(ħ/2mω) is 10.4 Å. The polaron is bound by 138 meV, and its mass is 1.1.", "Holes, at Z: the conductivity mass is 6.7, and α uses ⟨√m⟩² = 7.8. Summed over the polar modes, α is 8.76, and with a mean phonon of 51 meV the length √(ħ/2mω) is 3.1 Å. The polaron is bound by 566 meV, and its mass is 550. By direction and band, the masses run from about 5.3 to 29 or more, so one mass stands for them only roughly. The polaron's binding and mass count as no value, since so strongly coupled a carrier may well trap itself and hop, which a large polaron's model doesn't describe."]}, "run_times": {"this_property": ["r²SCAN DFPT Γ-point phonons, permittivity and Born charges with their ground state (6 atoms, 100 k-points, further k-points of its own for the field's response): 20 s on 4 vCPUs (Intel Xeon).", "r²SCAN single point with band energies (6 atoms, 100 k-points, bands at 49 k-points): 7 s on 4 vCPUs (Intel Xeon).", "Together these used 1.8 vCPU-minutes."]}}